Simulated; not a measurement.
{"formula": "P3N3Br3F3", "space_group": "Cmc2_1", "property": "band gap under pressure", "method": {"name": "r²SCAN+rVV10, from cells of slightly less and more volume with the shape and atoms relaxed, at 0 K", "program": "dft", "known_error": "In our tests of r²SCAN on nine mostly stiff crystals without moments, the gap's dE/d ln V was on average 1.0 eV from the measured one and its dE/dP 7 meV per GPa, though a soft crystal's error per GPa can be many times that."}, "notes": ["Its molecules, chains or layers are only weakly bound to one another, so the modulus, and any slope per GPa, is rough.", "The remaining notes are on the crystal's structure and ground state.", "In a crystal of molecules, the gap in r²SCAN+rVV10 was typically 35 to 45% narrower than by G₀W₀ in our tests."], "caution": "Some of these results are doubtful; see the notes after them.", "structure": {"cell": {"a": 12.304, "b": 9.885, "c": 7.771}, "sites": [["P", "4a", 0, 0.1591, 0], ["P", "8b", 0.112, 0.2985, 0.2485], ["N", "4a", 0, 0.346, 0.3283], ["N", "8b", 0.1098, 0.191, 0.0973], ["Br", "4a", 0, 0.2457, 0.7442], ["Br", "8b", 0.2127, 0.4693, 0.1812], ["F", "4a", 0, 0.0065, 0.9555], ["F", "8b", 0.1803, 0.2364, 0.3957]], "relaxed_in": "r²SCAN+rVV10", "starting_structure": "a measured one from the Crystallography Open Database"}, "values": {"gap_slope_with_pressure_meV_per_GPa": 34.1, "gap_slope_with_log_volume_eV": -0.37, "least_direct_gap_slope_with_log_volume_eV": -0.4, "hydrostatic_bulk_modulus_GPa": 10.9}, "ground_state": {"method": "r²SCAN+rVV10", "program": "dft", "energy_above_hull_meV_per_atom": 29, "band_gap_eV": 4.99, "magnetic_order": "none"}, "notes_on_the_results": {"notes": ["With 2% less and more volume (steps of 0.02 in ln V), and the shape and atoms relaxed, the pressure changes by +0.24 and −0.19 GPa, which is a bulk modulus of 10.9 GPa. Each 1% of volume changes a by 0.15%, b by 0.45% and c by 0.40%.", "The r²SCAN+rVV10 gap changes by +9 meV when squeezed and by −6 meV when stretched, so dE/d ln V is −0.37 eV and dE/dP is 34.1 meV per GPa.", "The least direct gap changes by +10 meV when squeezed and by −7 meV when stretched, so its dE/d ln V is −0.40 eV and its dE/dP is 37.1 meV per GPa.", "A slope of under 1 eV in the volume is within the method's error, so even its sign is unsure.", "The remaining notes are on the crystal's structure and ground state.", "Its volume ends 7% smaller than in the measured structure from which it began. The calculation leaves out thermal and zero-point expansion."]}, "run_times": {"this_property": ["r²SCAN+rVV10 relaxation in a fixed cell, 8 runs (24 atoms, 105 k-points): from 27 s (1 step) to 95 s (7 steps) on 16 vCPUs (Intel Xeon), summing to 6.6 min.", "r²SCAN+rVV10 single point with band energies, 3 runs (24 atoms, 3×3×3 k-mesh, bands at 31 k-points): 9 to 19 s each on 16 vCPUs, summing to 46 s.", "Together these used 2.0 vCPU-hours."]}}